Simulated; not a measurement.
{"formula": "C12H15Cl2O4P", "space_group": "P2_1", "property": "refractive index and optical absorption", "method": {"name": "r²SCAN+rVV10 by independent particles, moved to HSE06's gap, without excitons, local fields, phonons or spin–orbit coupling", "program": "dft", "known_error": "In our tests on three crystals of molecules or rare-gas atoms the refractive index was 6 to 9% too high, partly because their relaxed cells are denser than the measured ones."}, "notes": ["Local fields, which are strong in a molecule or a molecular ion, would lower the index most along its bonds, and can halve the birefringence, though they hardly changed a carbonate's.", "The onsets rest on HSE06's gap, which is too narrow in such crystals, and leave out excitons, which lower a real edge and so take back much of that error, or reverse it. In our two tests, that gap lay 0.3 and 0.4 eV above the measured edge of absorption.", "The remaining notes are on the crystal's structure and ground state.", "In a crystal of molecules, the gap in r²SCAN+rVV10 was typically 35 to 45% narrower than by G₀W₀ in our tests."], "values": {"refractive_index_at_long_wavelengths": 1.67, "electronic_permittivity": 2.8, "refractive_index_at_589_nm": 1.7, "refractive_index_at_589_nm_by_polarisation": {"along b": 1.64, "at 39° from c": 1.71, "at 43° from a": 1.75}, "birefringence_at_long_wavelengths": 0.099, "birefringence_at_589_nm": 0.11, "abbe_number": 33, "onset_of_direct_absorption_at_1_per_μm_eV": 5.16, "onset_above_band_gap_eV": 0.03, "onset_of_direct_absorption_at_10_per_μm_eV": 5.18, "direct_absorption_at_589_nm_per_μm": 0, "efficiency_of_an_ideal_solar_cell_0.5_μm_thick_by_direct_absorption_percent": 0.0}, "structure": {"cell": {"a": 6.932, "b": 9.623, "c": 10.419, "beta": 93.49}, "sites": [["C", "2a", 0.0147, 0, 0.3819], ["C", "2a", 0.0355, 0.5859, 0.7358], ["C", "2a", 0.0692, 0.2376, 0.0953], ["C", "2a", 0.1069, 0.1644, 0.2087], ["C", "2a", 0.1146, 0.7305, 0.9655], ["C", "2a", 0.2201, 0.5862, 0.7971], ["C", "2a", 0.2287, 0.9336, 0.6846], ["C", "2a", 0.2609, 0.6552, 0.9127], ["C", "2a", 0.311, 0.1395, 0.8234], ["C", "2a", 0.3736, 0.0502, 0.712], ["C", "2a", 0.3909, 0.1369, 0.5908], ["C", "2a", 0.4305, 0.4826, 0.2533], ["H", "2a", 0.0955, 0.4193, 0.6096], ["H", "2a", 0.18, 0.2993, 0.0537], ["H", "2a", 0.1891, 0.8412, 0.4015], ["H", "2a", 0.1722, 0.1902, 0.8006], ["H", "2a", 0.2046, 0.8768, 0.7724], ["H", "2a", 0.2509, 0.1656, 0.2553], ["H", "2a", 0.2765, 0.8614, 0.6123], ["H", "2a", 0.2956, 0.0749, 0.9086], ["H", "2a", 0.3192, 0.5611, 0.2327], ["H", "2a", 0.4047, 0.6518, 0.9591], ["H", "2a", 0.383, 0.4175, 0.3314], ["H", "2a", 0.418, 0.2204, 0.8465], ["H", "2a", 0.4514, 0.0767, 0.5144], ["H", "2a", 0.4409, 0.4177, 0.1678], ["H", "2a", 0.4799, 0.2287, 0.6103], ["P", "2a", 0.0144, 0.0988, 0.5316], ["O", "2a", 0.0388, 0.9868, 0.6419], ["O", "2a", 0.1622, 0.683, 0.4582], ["O", "2a", 0.2012, 0.9399, 0.3767], ["O", "2a", 0.2031, 0.1911, 0.5415], ["Cl", "2a", 0.1657, 0.8213, 0.107], ["Cl", "2a", 0.411, 0.5024, 0.7298]], "relaxed_in": "r²SCAN+rVV10", "starting_structure": "a measured one from the Crystallography Open Database"}, "ground_state": {"method": "r²SCAN+rVV10", "program": "dft", "energy_above_hull_meV_per_atom": 179, "magnetic_order": "none"}, "notes_on_the_results": {"notes": ["Every transition is moved up by 0.89 eV, which makes the least direct gap 5.16 eV, as in HSE06. The band gap in HSE06 is 5.14 eV, and without phonons nothing is absorbed between the two.", "The transition across r²SCAN+rVV10's least direct gap, at Γ, is weak: its Kane energy 2|p|²/m is 0.34 eV, as a mean over polarisations. The first transition at that point whose mean Kane energy is 1 eV or more lies 0.34 eV higher. But absorption is strong just above that gap, so the transition across the least direct gap doesn't describe the edge.", "The polarisations' onsets lie close together: their spread, from where one reaches 1 per μm to where all do, is 0.02 eV.", "Up to 12 eV, the mean ε₂, smoothed by 0.1 eV, has peaks of 3.4 at 5.4 eV, 4.3 at 5.9 eV, 0.67 at 8.1 eV and 3.8 at 11.6 eV.", "The remaining notes are on the crystal's structure and ground state.", "Its volume ends 7% smaller than in the measured structure from which it began. The calculation leaves out thermal and zero-point expansion."]}, "run_times": {"this_property": ["HSE06 single point with band energies (68 atoms, 12 k-points, bands at 7 k-points): 66 s on 32 vCPUs (Intel Xeon).", "r²SCAN+rVV10 single point with independent-particle optics (68 atoms, 24 k-points, 12-point k-mesh for the optics, 272 bands, k·p interpolation between the k-points): 83 s on 16 vCPUs (Intel Xeon).", "r²SCAN+rVV10 single point with independent-particle optics (68 atoms, 24 k-points, 1 k-point for the optics, 104 empty bands): 36 s on 16 vCPUs (AMD EPYC).", "Together these used 67 vCPU-minutes."]}}